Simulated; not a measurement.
{"formula": "BaSrW2O8", "space_group": "I-4m2", "property": "electric field gradients and quadrupole couplings", "method": {"name": "r²SCAN", "program": "dft", "known_error": "In our tests on 74 crystals, 83 quadrupole couplings of various elements lay typically 10% from the measured ones, and within 25% four times in five, though small ones can be far off."}, "notes": ["The gradients are for atoms at rest. Vzz is the tensor's principal value of largest size. A coupling is the size of eQVzz/h, for the isotope's tabulated quadrupole moment Q (Stone, IAEA, INDC(NDS)-0833, 2021). A site's number counts its element's sites in the structure's order.", "Spin–orbit coupling is left out, which can move the gradients at and beside W. In our tests it moved some heavy elements' by next to nothing, and Bi's in Bi₂Se₃ by over half.", "We haven't compared a gradient at W1 and W2 with measurement, so the known error doesn't cover it.", "The remaining notes are on the crystal's structure and ground state.", "In a wide-gap oxide of Ti, V, Nb, Ta, Mo or W, the gap in r²SCAN is typically 0 to 15% below the measured edge of absorption, by our tests."], "structure": {"cell": {"a": 7.871, "c": 7.028}, "sites": [["Ba", "2a", 0, 0, 0], ["Sr", "2c", 0, 0.5, 0.25], ["W", "2b", 0, 0, 0.5], ["W", "2d", 0, 0.5, 0.75], ["O", "8i", 0.181, 0, 0.6524], ["O", "8i", 0.3242, 0, 0.0914]], "relaxed_in": "r²SCAN", "starting_structure": "a calculated one from the Alexandria database"}, "values": {"sites": {"Ba": {"Vzz_1e21_V_per_m2": 6.13, "asymmetry": 0.0, "isotope": "137Ba", "quadrupole_coupling_size_MHz": 35.0, "highest_NQR_line_MHz": 17.5}, "Sr": {"Vzz_1e21_V_per_m2": 2.17, "asymmetry": 0.0, "isotope": "87Sr", "quadrupole_coupling_size_MHz": 16.0, "highest_NQR_line_MHz": 2.67}, "W1": {"Vzz_1e21_V_per_m2": -9.51, "asymmetry": 0.0}, "W2": {"Vzz_1e21_V_per_m2": -21.6, "asymmetry": 0.0}, "O1": {"Vzz_1e21_V_per_m2": 1.54, "asymmetry": 0.45, "Vzz_axis": "towards a neighbouring W", "isotope": "17O", "quadrupole_coupling_size_MHz": 0.956, "highest_NQR_line_MHz": 0.276}, "O2": {"Vzz_1e21_V_per_m2": 1.63, "asymmetry": 0.04, "Vzz_axis": "at 29° to its shortest bond (to W)", "isotope": "17O", "quadrupole_coupling_size_MHz": 1.01, "highest_NQR_line_MHz": 0.302}}}, "ground_state": {"method": "r²SCAN", "program": "dft", "energy_above_hull_meV_per_atom": 58, "magnetic_order": "none"}, "notes_on_the_results": {"notes": ["By Löwdin's projections, O1's p orbital along the axis of Vzz holds 1.57 electrons, and the two across it 1.65 each on average; O2's p orbital along the axis of Vzz holds 1.57 electrons, and the two across it 1.65 each on average. These counts move charge from anions to cations, so they compare only between sites with like neighbours, and to about 0.03 electron. In our tests an imbalance of under 0.2 electron followed the gradient poorly."]}, "run_times": {"this_property": ["r²SCAN single point with electric field gradients (12 atoms, 192 k-points): 15 s on 4 vCPUs (AMD EPYC).", "r²SCAN single point (12 atoms, 192 k-points): 18 s on 4 vCPUs (AMD EPYC).", "Together these used 2.2 vCPU-minutes."]}}